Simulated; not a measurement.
{"formula": "La2AgZn3In4", "space_group": "P-4m2", "property": "optical response and colour of a metal", "method": {"name": "r²SCAN", "program": "dft", "known_error": "In our tests on 21 metals, its reflectance near 633 nm missed the measured one by 4 percentage points in the median, but by 19 to 28 in copper, TiN and AuAl₂, and in an earlier test by 38 in VN."}, "notes": ["The spectrum is that of independent particles, without local fields or spin–orbit coupling. The free electrons' damping isn't calculated, but taken as 0.1 eV. The transitions between bands are smeared by 0.1 eV, and their lifetimes, which would smooth peaks and dips, are left out.", "A reflectance is a flat surface's at normal incidence, and the colour is that of its mirror reflection in daylight. They and ε are means over polarisations. The film is free-standing and has that mean ε, and the sunlight is AM1.5G. The sphere is far smaller than the wavelength, and a value for a range is a mean over photon energy.", "r²SCAN misplaces the f levels of La, so the transitions from or to them are unreliable.", "The lowest plasmon is taken as the first energy at which ε₁ rises through zero with an ε₂ under 2, or under 5 if that zero is sharp. The strongest peak of energy loss can lie far higher. Over 8 eV ε₁ often grazes zero, so the plasmon can be many eV wide, and another zero could have counted. Its energy hasn't been tested against measurement."], "values": {"unscreened_plasma_energy_of_free_electrons_eV": 4.48, "least_unscreened_plasma_energy_over_polarisations_eV": 4.06, "polarisation_of_plasmon_and_onset": "across c", "lowest_plasmon_eV": 11.75, "interband_onset_eV": null, "reflectance_percent": {"450 nm": 54, "550 nm": 55, "633 nm": 58, "650 nm": 58}, "permittivity_at_633_nm": {"ε1": -3.7, "ε2": 22}, "interband_ε2": {"0.5 eV": 47, "0.75 eV": 35, "1 eV": 28, "1.25 eV": 26, "1.5 eV": 24, "2 eV": 21, "3 eV": 14, "5 eV": 6.2}, "plasmonic_quality_−ε1/ε2_at_633_nm": 0.17, "colour_CIELAB": {"L*": 79, "a*": 1, "b*": 2, "C*": 2}, "sunlight_absorbed_by_an_opaque_piece_percent": 40, "daylight_through_a_10_nm_film_percent": 23, "width_of_hyperbolic_range_eV": 0.0, "absorption_of_a_small_sphere_in_water_um2_per_um3": {"400 to 700 nm": 15, "700 to 1350 nm": 5.4}, "mean_interband_ε2_from_800_to_2500_nm": 31}, "structure": {"cell": {"a": 4.54, "c": 11.284}, "sites": [["La", "2g", 0, 0.5, 0.2477], ["Ag", "1a", 0, 0, 0], ["Zn", "1b", 0.5, 0.5, 0], ["Zn", "2g", 0, 0.5, 0.6387], ["In", "1c", 0.5, 0.5, 0.5], ["In", "1d", 0, 0, 0.5], ["In", "2g", 0, 0.5, 0.8675]], "relaxed_in": "r²SCAN", "starting_structure": "a calculated one from the Alexandria database"}, "ground_state": {"method": "r²SCAN", "program": "dft", "energy_above_hull_meV_per_atom": 29, "magnetic_order": "none"}, "notes_on_the_results": {"notes": ["The free electrons' plasma energy is 4.48 eV (4.7 across c and 4.1 along c). The plasmon is given for light polarised across c, where the crystal conducts best. That polarisation's ε₁ first rises through zero at 1.18 eV, but with an ε₂ of 29 that is too damped to count as a plasmon. The lowest zero that is sharp, or has little loss, is the plasmon at 11.75 eV.", "For light polarised across c, the ε₂ of the transitions between bands is already over 1 at 0.3 eV, the lowest energy that is looked at, so no onset is given. A clear window, in which it stays under 1 just above the plasmon, is looked for only where the plasmon lies under 5 eV.", "At 633 nm, depending on the polarisation, it reflects 61% across c and 53% along c, a contrast of 8 points.", "The absorption of a small sphere of it in water has no strong, clear peak between 0.5 and 5 eV, but rises to 77 μm² per μm³ by 5 eV. The sphere's plasmon needs ε₁ near −3.5 and a small ε₂.", "From 2.11 eV to 2.42 eV, ε₁ is negative for one polarisation and positive for another, and that is the widest of several such stretches. But to count as hyperbolic it has to be larger in size than ε₂ in both, and no such range is 0.05 eV wide. Within that stretch it comes nearest at 2.24 eV, where ε is −4.0 + 19i across c and 1.3 + 17i along c."]}, "run_times": {"this_property": ["r²SCAN single point with independent-particle optics (10 atoms, 256 k-points, 128-point k-mesh for the optics, 156 bands, k·p interpolation between the k-points): 2.1 min on 4 vCPUs (AMD EPYC)."]}}